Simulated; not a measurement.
{"formula": "LaWN3", "space_group": "Ama2", "property": "spin–orbit splittings at the band edges", "method": {"name": "r²SCAN with spin–orbit coupling", "program": "dft", "known_error": "In our tests on 11 semiconductors with no atom heavier than tellurium, r²SCAN's split-off energies were typically 5% under the measured ones (in Carrier and Wei, arXiv:cond-mat/0403409), while its gaps are usually too narrow, and its spin splittings have had only one test against measurement (Sakano et al., arXiv:1205.3005)."}, "notes": ["The bands, and so the gap, were made self-consistent with spin–orbit coupling, with no atom moved.", "Coordinates of k are in the reciprocal axes of the conventional cell.", "The remaining notes are on the crystal's structure and ground state.", "The gap in r²SCAN is typically 20 to 30% too narrow, by our tests."], "caution": "The crystal's structure or ground state is in some doubt; see the notes after the results.", "values": {"r²SCAN_gap_without_the_coupling_eV": 1.67, "r²SCAN_gap_with_the_coupling_eV": 1.67, "valence_top_at": "near k = (0.29, 1, 0.29)", "conduction_bottom_at": "zone-boundary point k = (0, 1, 0)", "valence_spin_splitting_meV": 18, "conduction_spin_splitting_meV": 0, "conduction_spin_splitting_coefficient_α_eV_Å": "under 0.05"}, "measured": ["Measured on LaWN3 (R3c): band gap 1.2 eV (powder)."], "structure": {"cell": {"a": 3.939, "b": 14.518, "c": 5.814}, "sites": [["La", "4b", 0.25, 0.1796, 0], ["W", "4b", 0.25, 0.4122, 0.0408], ["N", "4b", 0.25, 0.0558, 0.5877], ["N", "4b", 0.25, 0.3173, 0.2492], ["N", "4b", 0.25, 0.3519, 0.7693]], "relaxed_in": "r²SCAN", "starting_structure": "a calculated one from the Alexandria database"}, "ground_state": {"method": "r²SCAN", "program": "dft", "energy_above_hull_meV_per_atom": 30, "magnetic_order": "none"}, "notes_on_the_results": {"notes": ["Without the coupling, neither edge is a threefold level that lies clear of the other bands, so no split-off energy is given.", "Spins at the valence edge: the band's two branches lie 18 meV apart, with their spins along [0 1 0]. The edge is a valley away from the k-points at which time reversal makes them meet, so it has no linear coefficient. Of such points the band comes nearest to the edge at the zone-boundary point k = (0, 1, 0), 18 meV lower, near which its branches part by 2αk, with α of 0.07 eV Å along [1 0 0], under 0.05 along [0 1 0], and next to nothing at right angles to both.", "Spins at the conduction edge: the band's two branches lie within 1 meV of each other. Near the zone-boundary point k = (0, 1, 0) they have no splitting that is linear in k, or one with a coefficient under 0.05 eV Å. The fit gives about 0.049, which is too small to be resolved here.", "The remaining notes are on the crystal's structure and ground state.", "The crystal lies 30 meV per atom above another structure of this formula, one from the Materials Project in space group R3c."]}, "run_times": {"this_property": ["r²SCAN+SOC single point with band energies (10 atoms, 48 k-points, with a search for the band edges over many further k-points): 15 s on 16 vCPUs (AMD EPYC)."]}}